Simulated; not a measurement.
{"formula": "Cr2S3", "space_group": "P-31c", "property": "effective masses", "method": {"name": "r²SCAN without spin–orbit coupling or phonons, as the bare bands' conductivity masses, averaged over each edge's carriers at 300 K", "program": "The DFT code and BoltzTraP2 26.3.1", "known_error": "We have no test on magnets, whose masses depend strongly on the functional."}, "notes": ["A carrier's mass is the harmonic mean over directions.", "The distance to the next band is the least at one k-point, among the states within 0.1 eV of the edge.", "A density-of-states mass is that of one band with both spins which would hold as many carriers.", "The moments are held in their order, which a real crystal may have lost at 300 K. Another order, even of nearly the same energy, can halve or double a heavy mass.", "The remaining notes are on the crystal's structure and ground state.", "r²SCAN can choose the wrong magnetic order, or give one to a crystal that really has none."], "caution": "Some of these results are doubtful; see the notes after them.", "structure": {"cell": {"a": 5.953, "c": 11.265}, "sites": [["Cr", "2b", 0, 0, 0], ["Cr", "2c", "1/3", "2/3", 0.25], ["Cr", "4f", "1/3", "2/3", 0.5127], ["S", "12i", 0.0158, 0.343, 0.1193]], "relaxed_in": "r²SCAN", "starting_structure": "a calculated one from the Materials Project"}, "values": {"electron_mass_mₑ": 0.8, "electron_masses_by_direction_mₑ": {"in the ab plane": 1.3, "along c": 0.45}, "electron_density_of_states_mass_mₑ": 0.91, "effective_density_of_conduction_states_at_300_K_per_cm3": 2.2e+19, "conduction_bottom_at": "Γ", "distance_to_the_next_conduction_band_of_its_spin_eV": 0.0, "distance_to_the_conduction_bottom_of_the_other_spin_eV": 0.5, "hole_mass_mₑ": 1.6, "hole_masses_by_direction_mₑ": {"in the ab plane": 1.9, "along c": 1.2}, "hole_density_of_states_mass_mₑ": 4.2, "effective_density_of_valence_states_at_300_K_per_cm3": 2.1e+20, "valence_top_at": "Γ", "distance_to_the_next_valence_band_of_its_spin_eV": 0.0, "distance_to_the_valence_top_of_the_other_spin_eV": 0.05}, "ground_state": {"method": "r²SCAN", "program": "dft", "energy_above_hull_meV_per_atom": 0, "magnetic_order": "ferrimagnetic", "kind_of_order_is_decided_in_this_method": false}, "notes_on_the_results": {"notes": ["Two bands of one spin meet at the conduction bottom.", "Two bands of one spin meet at the valence top.", "The remaining notes are on the crystal's structure and ground state.", "The magnetic order is undecided, since the lowest states are too close to rank with confidence.", "In its magnetic order, a distortion shifts atoms by up to 0.04 Å, which is averaged out in the structure that is given.", "Without a U, the gap in r²SCAN of a compound with moments on an open d shell can be several times too narrow."]}, "run_times": {"this_property": ["r²SCAN single point with band energies, 6 runs (20 atoms, 144 k-points, spin-polarised): from 17 s (bands at 35 k-points) to 47 s (bands at 320 k-points) on 16 vCPUs (AMD EPYC), summing to 3.7 min.", "BoltzTraP2, band interpolation and Boltzmann transport (20 atoms, 15 bands, 651 irreducible k-points): 50 s on 4 vCPUs (Intel Xeon).", "Together these used 62 vCPU-minutes."]}}